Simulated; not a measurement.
{"formula": "MgHgZn2Se4", "space_group": "I-42m", "property": "point defect", "of": {"defect": "Mn on Mg's site"}, "method": {"name": "r²SCAN+rVV10 supercell at one k-point, searched from several starting structures in PBEsol, corrected for its size, and set against HSE06's band edges", "program": "VASP 6.6.1, with our DFT code for the band edges and the permittivity, and pydefect 0.10.1 for the correction", "known_error": "Twenty-nine levels of Ti to Cu, nearly all in tetrahedral semiconductors, were 0.2 eV from measured ones on average, but both in gaps of over 3.5 eV were 0.8 too high; formation energies were 0.5 eV off for Schottky and Frenkel pairs, nearly all in halides, and a like calculation of neutral oxygen vacancies was 0.8 eV off."}, "notes": ["Charges from +3 to −1 were calculated, in a supercell of 48 atoms whose images lie 10.9 Å apart. There, at one mean-value k-point, away from Γ, VASP relaxed 28 defect structures with PBEsol, and then, with r²SCAN+rVV10, the best at each charge that the defect held. A relaxation stops, often at its first step in the second functional, once it is predicted to gain under 4 meV more in the first or 8 meV in the second, and that gain is counted. One that runs out of steps may have up to 50 meV left. The size correction (after Kumagai and Oba) uses a static permittivity of 10.7 to 10.8 by axis.", "Where Mn has a partly filled d or f shell, its levels are less sure, since r²SCAN misplaces such a shell.", "The remaining notes are on the crystal's structure and ground state.", "The gap in r²SCAN+rVV10 is typically 20 to 30% too narrow, by our tests.", "With spin–orbit coupling a gap in r²SCAN+rVV10 is usually too narrow, so it needn't be nearer the real one than the gap without."], "caution": "Some of these results are doubtful; see the notes after them.", "structure": {"cell": {"a": 5.789, "c": 11.845}, "sites": [["Mg", "2a", 0, 0, 0], ["Hg", "2b", 0, 0, 0.5], ["Zn", "4d", 0, 0.5, 0.25], ["Se", "8i", 0.2421, 0.2421, 0.1352]], "relaxed_in": "r²SCAN+rVV10", "starting_structure": "a calculated one from the Alexandria database"}, "values": {"host_band_gap_eV": 1.98, "stable_charges": [1, 0], "transition_levels": [{"charges": "+1/0", "above_valence_band_eV": 0.22, "below_conduction_band_eV": 1.76}], "formation_energy_with_fermi_level_at_valence_band_top_eV": {"+2": -0.08, "+1": -0.2, "0": 0.01, "-1": 2.98}, "formation_energy_with_fermi_level_in_mid_gap_eV": 0.01, "growth_for_these_energies": {"favours_the_defect": "most", "chemical_potentials_from_elements_at_0_K_eV": {"Mn": -1.67, "Mg": -2.75}, "in_equilibrium_with": ["the phases into which the crystal would decompose, in its place", "solid MgSe from the Materials Project", "solid MnSe from the Materials Project"]}, "unpaired_electrons": {"+1": 4, "0": 5}, "capture_of_a_carrier": {"charge_before": 1, "captures": "electron", "zero_phonon_line_eV": 1.76, "relaxation_energy_eV": 0.2, "mean_phonon_energy_meV": 21, "huang_rhys_factor": null, "classical_barrier_to_nonradiative_capture_eV": null, "emission_peak_if_radiative_eV": 1.56, "emission_width_at_300_K_eV": 0.25}}, "ground_state": {"method": "r²SCAN+rVV10", "program": "our DFT code", "energy_above_hull_meV_per_atom": 29, "magnetic_order": "none"}, "notes_on_the_results": {"notes": ["Aligned by the mean electrostatic potential, HSE06's valence-band top lies 0.30 eV below r²SCAN+rVV10's, and its conduction-band bottom 0.23 eV above r²SCAN+rVV10's, whose gap is 1.44 eV with the supercell's settings. These values leave out spin–orbit coupling, which narrows the ground state's gap by 0.11 eV. Unless it is said below, a deep level stays put while those edges move, so its depth changes by that edge's shift.", "At a charge of +1, with four unpaired electrons and 91% of the atoms' spin on one Mn, it has 4 Se at 2.49 Å, where Mg had 4 Se at 2.55 Å. At a charge of 0, with five unpaired electrons and 97% of the atoms' spin on one Mn, it has 4 Se at 2.54 Å, where Mg had 4 Se at 2.55 Å.", "These energies put the crystal 29 meV per atom above its competing phases of other formulas, which is within the functional's error, so it is taken as level with them, which narrows the chemical potentials' range or fixes them.", "At a charge of +1 the defect can capture an electron from the conduction-band bottom, which frees 1.76 eV. The atoms then move, by 2.3 amu^½ Å in mass-weighted distance, and give 0.20 eV to phonons, so the emission peaks at 1.56 eV. Of that relaxation, 0.09 eV is the correction for the cell's size, mostly for the ions' polarisation beyond it. The motion and its forces are only those within the cell. By the forces that set off that motion, the phonons' mean energy is 21 meV. That makes the band 0.15 eV wide at half its height in the cold, and 0.25 eV at 300 K. The classical barrier to capture and the Huang–Rhys factor are too sensitive to the small forces that were left on the initial structure to be given. Any error in HSE06's gap passes into these energies. Stiff modes rule the phonons' mean energy, so a Huang–Rhys factor made from it would be a lower bound. This isn't the light of a transition within Mn's own d or f shells, which wasn't calculated. In our tests in GaN, this method's emission peaks were 0.15 to 0.9 eV too low.", "Elemental Mn is taken as antiferromagnetic, body-centred cubic δ-Mn. That came out below α-Mn, the real form at room temperature, in the collinear magnetic orders that we calculated. With the Fermi level less than 0.20 eV above the valence-band top its energy is below zero, so it would form until it had pushed the Fermi level back.", "At a charge of +2 and −1, where it isn't stable, the last carriers may be the band's own, which only so small a cell holds near the defect. The level (+1/0) lies inside r²SCAN's own valence band, and would leave the gap if it moved with that edge to HSE06's. Only the nearest neighbours are listed, so longer bonds may be left out."]}, "run_times": {"this_property": ["Our DFT code, r²SCAN single point, 2 runs (8 atoms): 5 s (75 k-points) and 17 s (200 k-points) on 4 vCPUs (AMD EPYC).", "Our DFT code, r²SCAN single point with band energies, 2 runs (8 atoms, 75 k-points): 11 s (bands at 3 k-points) and 13 s (bands at 49 k-points) on 4 vCPUs (AMD EPYC).", "Our DFT code, HSE06 single point (8 atoms, 75 k-points): 39 s on 16 vCPUs (AMD EPYC).", "Our DFT code, r²SCAN single point with band energies (8 atoms, 5×5×5 k-mesh, bands at 4 k-points): 11 s on 4 vCPUs (AMD EPYC).", "Our DFT code, r²SCAN DFPT Γ-point phonons, permittivity and Born charges with their ground state (8 atoms, 147 k-points, further k-points of its own for the field's response): 54 s on 16 vCPUs (AMD EPYC).", "pydefect, finite-size charge corrections, 30 runs: 1 to 4 s each on 4 vCPUs (AMD EPYC), summing to 88 s.", "Its runs, timed or not, include those on the perfect crystal, and any on an element, but not those behind its hull of competing phases."]}}